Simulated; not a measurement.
{"material": "amorphous SiO₂/largely crystalline HfO₂ with an oxide layer of Y, at 3.6×10¹⁴ cations/cm²", "family": "thinner and thicker dipole layers between amorphous silica and largely crystalline hafnia", "design": {"dopant": "Y", "codopant": null, "share": 50, "cations": 4}, "added_cations_1e14_per_cm2": {"Y": 3.63}, "method": "Learned potentials made this structure. NEP89 quenched the two films, and PET-MAD relaxed them, and then, with every mass set to 25 u, melted the middle of the stack at 5000 K, held it at 3200 K for 4.5 ps, cooled it to 1400 K in 9 ps and then to 100 K, and relaxed it. r²SCAN at 500 eV (PAW, Γ point, dipole correction) then relaxed it for up to 12 steps, towards 0.12 eV/Å. Atoms tagged 0 stayed where the potentials put them, and those tagged 2 moved as one body. The undoped stacks' and crystalline oxides' values were calculated beforehand in the DFT code, with the same PAW files. A threshold shift is the vacuum step of a blank, which is the same stack with a layer of HfO₂, less this stack's. The blank's layer has as many cations as this one. What HSE06 adds to the blank is taken from a blank with eight. No cell was tested for whether bonds still join the silica to the hafnia.", "check_against_measurements": "At this dose the method failed its check. With La, Al and Y, mean shifts from the blank were 0.165 V off, where predicting no shift gives 0.166, though the three came out in the measured order. From the stack with no layer, which wasn't the check's zero, they were 0.05 V off. The measured values were interpolated or scaled from other doses, and the other elements and quantities are unchecked at this one. Measured with Y alone, in other stacks: −0.14 V for 0.1 nm of its oxide, and −0.22 V for 0.7 nm (Zheng et al., IEEE Transactions on Electron Devices, 2022).", "limits": "There is no silicon channel, gate metal or fixed charge, and the layer was put at the interface by hand. The potentials have no explicit long-range electrostatics. PET-MAD's energies favour large dipoles more than r²SCAN's do, so it probably exaggerates differences between layers. The slab's free faces can set its gap. The melt's height is fixed by an assumed volume for each oxide, which the added thickness mostly repeats.", "note": "This is one small glass. Its step scatters from glass to glass by 0.6 to 1.2 V, depending on the layer, so only the mean of many is a prediction. A state's shares are as the DFT code divides it among the atoms, and another division would give other shares.", "zero_of_the_shifts": "The blank only adds HfO₂ to HfO₂, which should shift nothing, yet its vacuum step lies 0.21 ± 0.05 V from that of the stack with no layer, for an unknown cause. So the zero of these shifts is unsure by about that much, and those from the blank were mostly more negative than the measured ones. This layer's mean shift is negative from the blank and positive from the stack with no layer, so the calculation doesn't show which way it moves a threshold.", "threshold_shift_of_all_cells_V": {"mean": -0.165, "standard_error": 0.071, "cells": 128, "mean_from_the_stack_with_no_layer": 0.048}, "r2SCAN": {"vacuum_step_hafnia_less_silica_eV": -1.68, "slab_gap_eV": 4.047, "highest_filled_state_shares": {"O": 0.95, "Si": 0.02, "Hf": 0.03, "Y": 0.0}, "lowest_empty_state_shares": {"O": 0.4, "Si": 0.0, "Hf": 0.6, "Y": 0.0}, "threshold_shift_V": 0.137, "largest_force_left_eV_per_angstrom": 0.12, "dopants": {"Y": {"effective_coordination_number": 5.0, "oxygen_bond_angstrom": 2.265, "share_of_its_oxygens_on_Si": 0.47, "share_of_its_oxygens_on_Hf": 0.68}}, "Si_O_Si_bridges": 40, "oxygens_on_one_Si": 16, "O_O_bonds": 0}, "structure_from_the_learned_potentials": {"cell_angstrom": [10.5, 10.5, 28.0], "elements": "O Si Si Si O O O Si O O O O O O O Si O O Si Si O O Si O O Si O O Si O Si O Si O Si O O O Si O O O O O Si Si O O O Si O O O O Si O O Si O O O O O Si O Si O Si Si Si O O O O O Hf O Hf O O Hf Hf Hf Hf Hf O O O Hf O O O O Hf O Hf O O O O O O O O O O O O O Hf O Hf Hf O Hf Hf O O O O Hf Hf O O O Hf O O Hf O Hf Hf Hf O O O Hf O O O O Hf O O Y O Y O O O Y O O Y", "tags": "1110101001101010110001001000111010000111111011110110101010000101001110101111211111112121212222212212122212221221222111112111222111222211221221211111111111", "positions_angstrom": [[5.118, 2.731, 15.128], [6.434, 9.461, 10.503], [0.345, 8.628, 15.354], [6.634, 8.382, 7.481], [6.576, 0.459, 15.295], [3.826, 2.789, 8.796], [7.512, 8.714, 11.611], [9.465, 2.589, 8.248], [0.504, 2.255, 7.785], [8.184, 6.499, 13.037], [10.407, 4.954, 9.944], [0.215, 10.23, 7.742], [4.833, 8.241, 13.82], [9.564, 5.928, 6.061], [6.671, 0.515, 10.526], [0.152, 10.073, 6.107], [2.997, 2.211, 11.264], [6.694, 6.351, 10.916], [8.408, 1.641, 5.812], [4.251, 2.934, 7.256], [5.741, 6.997, 7.483], [6.149, 4.732, 16.677], [5.97, 5.375, 7.404], [7.142, 5.053, 6.34], [9.397, 7.144, 10.81], [5.689, 0.572, 6.074], [8.088, 7.968, 6.937], [10.138, 7.206, 8.372], [1.432, 1.716, 11.413], [2.637, 4.606, 10.551], [5.691, 5.372, 10.153], [8.391, 1.663, 7.446], [3.641, 3.351, 10.328], [6.766, 9.087, 8.923], [2.854, 0.858, 6.119], [1.548, 0.157, 5.447], [4.211, 0.313, 5.404], [1.174, 0.946, 9.984], [0.015, 6.558, 9.795], [8.323, 4.136, 11.486], [4.355, 6.186, 9.672], [4.992, 8.915, 11.098], [1.593, 6.931, 10.066], [4.683, 4.481, 6.957], [4.098, 8.34, 12.356], [5.519, 4.325, 15.211], [6.658, 4.568, 14.063], [9.24, 2.486, 9.827], [3.076, 2.492, 6.194], [5.378, 1.205, 14.465], [3.474, 6.86, 11.938], [6.43, 4.784, 8.839], [2.827, 9.22, 12.851], [9.149, 4.119, 7.852], [7.979, 7.116, 11.585], [2.651, 0.53, 7.73], [4.205, 5.308, 15.321], [9.586, 7.378, 6.838], [9.504, 0.503, 5.413], [8.792, 3.213, 5.413], [6.974, 1.133, 5.223], [5.142, 3.933, 10.864], [6.045, 9.573, 6.568], [9.688, 3.774, 10.782], [5.433, 1.809, 7.11], [8.686, 4.574, 6.358], [0.407, 3.069, 11.654], [8.19, 5.229, 14.056], [2.96, 6.202, 10.558], [1.196, 0.878, 8.364], [8.619, 1.432, 12.762], [10.424, 8.464, 5.941], [8.522, 2.601, 19.12], [2.955, 2.823, 17.042], [1.426, 3.112, 19.172], [8.776, 6.57, 17.24], [10.204, 1.314, 20.962], [1.36, 1.472, 16.589], [4.874, 7.74, 19.096], [6.849, 2.294, 17.266], [3.2, 9.064, 14.821], [10.11, 3.961, 18.641], [10.169, 9.214, 18.634], [6.687, 8.87, 18.628], [6.704, 5.093, 22.35], [2.888, 5.597, 17.62], [4.955, 9.045, 22.715], [4.888, 2.613, 19.082], [4.955, 7.677, 21.244], [1.34, 9.975, 15.546], [3.199, 3.843, 20.764], [6.703, 6.561, 20.956], [10.207, 3.842, 20.767], [10.203, 5.092, 22.353], [3.201, 1.314, 20.959], [8.634, 1.386, 17.168], [4.951, 3.796, 22.715], [1.456, 9.042, 22.716], [6.733, 7.403, 17.242], [10.202, 6.562, 20.96], [9.412, 1.103, 15.293], [1.456, 3.795, 22.727], [1.453, 0.984, 22.777], [8.453, 0.988, 22.776], [1.035, 1.026, 12.781], [8.45, 6.24, 22.774], [6.71, 3.84, 20.767], [4.954, 0.986, 22.769], [8.285, 5.094, 18.53], [4.954, 2.427, 21.243], [6.711, 9.09, 20.761], [10.212, 2.284, 13.783], [1.453, 7.676, 21.242], [1.452, 6.238, 22.774], [8.454, 7.679, 21.242], [3.272, 3.933, 18.692], [4.029, 0.44, 15.07], [10.072, 8.237, 16.821], [10.191, 2.759, 17.1], [1.465, 8.328, 19.029], [10.204, 10.339, 22.347], [3.328, 9.103, 18.506], [0.05, 0.478, 17.893], [9.657, 8.862, 14.328], [3.205, 6.562, 20.96], [6.706, 10.342, 22.346], [10.206, 9.091, 20.76], [5.203, 10.161, 18.414], [6.678, 3.82, 18.578], [8.602, 7.844, 19.094], [1.453, 2.429, 21.251], [8.456, 2.431, 21.249], [3.203, 10.338, 22.346], [8.459, 3.796, 22.726], [5.699, 1.275, 12.935], [0.084, 5.478, 17.352], [3.202, 5.091, 22.351], [6.707, 1.313, 20.956], [2.761, 0.309, 17.68], [4.955, 6.239, 22.777], [8.457, 9.045, 22.717], [4.845, 6.38, 17.273], [3.203, 9.09, 20.759], [3.772, 8.168, 16.718], [1.811, 5.163, 15.8], [1.252, 2.875, 15.036], [7.018, 2.297, 11.561], [9.352, 4.114, 13.956], [1.504, 7.474, 15.09], [8.429, 5.971, 15.469], [8.063, 10.181, 13.813], [8.147, 10.15, 18.068], [5.059, 5.118, 18.853], [4.75, 1.364, 17.194]]}, "structure_after_r2SCAN": {"cell_angstrom": [10.5, 10.5, 28.0], "elements": "O Si Si Si O O O Si O O O O O O O Si O O Si Si O O Si O O Si O O Si O Si O Si O Si O O O Si O O O O O Si Si O O O Si O O O O Si O O Si O O O O O Si O Si O Si Si Si O O O O O Hf O Hf O O Hf Hf Hf Hf Hf O O O Hf O O O O Hf O Hf O O O O O O O O O O O O O Hf O Hf Hf O Hf Hf O O O O Hf Hf O O O Hf O O Hf O Hf Hf Hf O O O Hf O O O O Hf O O Y O Y O O O Y O O Y", "tags": "1110101001101010110001001000111010000111111011110110101010000101001110101111211111112121212222212212122212221221222111112111222111222211221221211111111111", "positions_angstrom": [[5.356, 2.765, 15.137], [6.521, 9.46, 10.507], [0.605, 8.674, 15.361], [6.634, 8.382, 7.481], [6.652, 0.451, 15.276], [3.826, 2.789, 8.796], [7.588, 8.679, 11.581], [9.465, 2.589, 8.248], [0.504, 2.255, 7.785], [8.326, 6.544, 13.063], [10.496, 4.929, 9.9], [0.215, 10.23, 7.742], [4.974, 8.214, 13.784], [9.564, 5.928, 6.061], [6.817, 0.504, 10.547], [0.152, 10.073, 6.107], [3.069, 2.192, 11.256], [6.765, 6.293, 10.966], [8.408, 1.641, 5.812], [4.251, 2.934, 7.256], [5.741, 6.997, 7.483], [6.414, 4.735, 16.688], [5.97, 5.375, 7.404], [7.142, 5.053, 6.34], [9.47, 7.094, 10.811], [5.689, 0.572, 6.074], [8.088, 7.968, 6.937], [10.138, 7.206, 8.372], [1.512, 1.695, 11.4], [2.711, 4.617, 10.6], [5.738, 5.362, 10.175], [8.391, 1.663, 7.446], [3.695, 3.351, 10.335], [6.766, 9.087, 8.923], [2.854, 0.858, 6.119], [1.548, 0.157, 5.447], [4.211, 0.313, 5.404], [1.206, 0.934, 9.982], [0.072, 6.541, 9.769], [8.449, 4.155, 11.519], [4.416, 6.194, 9.696], [5.068, 8.939, 11.088], [1.649, 6.921, 10.027], [4.683, 4.481, 6.957], [4.192, 8.369, 12.349], [5.778, 4.346, 15.22], [6.921, 4.564, 14.08], [9.272, 2.494, 9.837], [3.076, 2.492, 6.194], [5.488, 1.238, 14.437], [3.503, 6.918, 11.928], [6.43, 4.784, 8.839], [2.98, 9.294, 12.896], [9.149, 4.119, 7.852], [8.056, 7.094, 11.589], [2.651, 0.53, 7.73], [4.483, 5.348, 15.309], [9.586, 7.378, 6.838], [9.504, 0.503, 5.413], [8.792, 3.213, 5.413], [6.974, 1.133, 5.223], [5.199, 3.918, 10.868], [6.045, 9.573, 6.568], [9.786, 3.776, 10.779], [5.433, 1.809, 7.11], [8.686, 4.574, 6.358], [0.51, 3.057, 11.627], [8.429, 5.262, 14.055], [3.014, 6.218, 10.562], [1.196, 0.878, 8.364], [8.754, 1.475, 12.82], [10.424, 8.464, 5.941], [8.891, 2.654, 19.137], [3.283, 2.884, 17.03], [1.791, 3.17, 19.193], [9.106, 6.593, 17.234], [10.569, 1.381, 20.976], [1.742, 1.487, 16.581], [5.232, 7.775, 19.11], [7.213, 2.322, 17.28], [3.427, 9.079, 14.844], [10.474, 4.004, 18.649], [10.528, 9.238, 18.646], [7.049, 8.897, 18.643], [7.069, 5.16, 22.365], [3.236, 5.621, 17.643], [5.32, 9.112, 22.729], [5.248, 2.648, 19.083], [5.32, 7.744, 21.259], [1.578, 10.022, 15.569], [3.565, 3.909, 20.779], [7.069, 6.628, 20.97], [10.572, 3.909, 20.782], [10.568, 5.158, 22.368], [3.567, 1.38, 20.974], [9.014, 1.439, 17.256], [5.316, 3.863, 22.73], [1.822, 9.108, 22.731], [7.076, 7.439, 17.251], [10.568, 6.628, 20.974], [9.552, 1.157, 15.319], [1.821, 3.862, 22.742], [1.818, 1.051, 22.791], [8.819, 1.055, 22.79], [1.122, 1.017, 12.777], [8.815, 6.306, 22.788], [7.076, 3.907, 20.782], [5.32, 1.053, 22.783], [8.63, 5.121, 18.512], [5.319, 2.494, 21.258], [7.076, 9.157, 20.776], [10.387, 2.313, 13.805], [1.818, 7.743, 21.256], [1.818, 6.305, 22.789], [8.82, 7.745, 21.257], [3.636, 3.961, 18.7], [4.135, 0.527, 15.084], [10.395, 8.254, 16.843], [10.588, 2.781, 17.127], [1.823, 8.373, 19.05], [10.569, 10.405, 22.362], [3.688, 9.146, 18.519], [0.421, 0.496, 17.903], [9.876, 8.904, 14.386], [3.571, 6.629, 20.974], [7.071, 10.409, 22.361], [10.571, 9.158, 20.775], [5.569, 10.188, 18.423], [7.019, 3.859, 18.579], [8.956, 7.87, 19.111], [1.818, 2.496, 21.265], [8.821, 2.498, 21.263], [3.568, 10.405, 22.361], [8.824, 3.863, 22.74], [5.772, 1.325, 12.906], [0.426, 5.503, 17.344], [3.568, 5.158, 22.366], [7.072, 1.38, 20.971], [3.128, 0.347, 17.706], [5.321, 6.305, 22.792], [8.822, 9.112, 22.732], [5.175, 6.425, 17.307], [3.568, 9.157, 20.774], [4.093, 8.201, 16.737], [2.158, 5.125, 15.822], [1.509, 2.844, 15.014], [7.164, 2.289, 11.568], [9.62, 4.182, 13.919], [1.787, 7.546, 15.09], [8.708, 5.975, 15.482], [8.263, 10.227, 13.906], [8.507, 10.178, 18.088], [5.42, 5.167, 18.885], [5.131, 1.378, 17.184]]}, "run_times": ["melt and quench of 2 cells with the learned potential PET-MAD, 64 runs (154 atoms): 2,004 to 4,438 s each on 4 vCPUs (AMD EPYC, Intel Xeon).", "r²SCAN relaxation, 128 runs (154 atoms): 98 to 738 s each on 16 vCPUs (AMD EPYC, Intel Xeon).", "HSE06 single point, 4 runs (154 atoms): 364 to 607 s each on 16 vCPUs (AMD EPYC)."]}